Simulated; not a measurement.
{"formula": "Ba3La3ScTe8", "space_group": "R-3m", "property": "orbital make-up of the electronic states", "method": {"name": "r²SCAN+rVV10, with Löwdin's projections of the states", "program": "our DFT code", "known_error": "In our tests on 61 crystals, our DFT code and VASP agreed within 0.05 eV on a centre and 1 point on a share nine times in ten, but another choice of orbitals often changes a share by 10 to 60% of itself, and typically moves a centre by 0.1 eV, or by 0.3 for an early metal's d and 0.7 for a metal's p."}, "notes": ["Our DFT code projects the states on free atoms' orbitals, made orthogonal by Löwdin's method, and our own script averages over energy, so counts and shares are approximate.", "A shell's centre is the mean energy of the middle 80% of its filled states, over all its element's atoms, and its marks are the means around their 10% and 90% points. Its count includes its share of the bonds, so a formally empty shell has one too.", "Energies are from the Fermi level, and states are counted down to −12 eV, or −17 for Ba 5p, La 5d, Sc 3d, Te 5s and Te 5p. A shell may have gaps between its marks, so its centre is a mean and needn't be a level. Weight in a distant band can pull a mark far out, and the centre too.", "Densities of states are of both spins, and are converged to about 5%, except beside narrow peaks and in dips. Those at the Fermi level are averaged over about 0.1 eV, so beside a steep edge they take in its tail.", "The rest of the states lies in shells that aren't named, such as most elements' outer s, or in no orbital, as between the atoms. Most metals' empty p shells aren't projected on, so their neighbours' counts and shares take in part of that weight.", "The empty d shell of Ba is projected on for the shares, and not for the counts.", "The d shells of Ba, La and Sc are wide enough to take in part of the neighbours' states, so their weight in the filled states and at the Fermi level can be too high.", "The f shell of La is empty in the free atom, so its count is mixed in from other states, and its weight in the filled states and at the Fermi level depends much on the projection.", "These states are calculated without spin–orbit coupling, which would split Ba 5p and Te 5p."], "values": {"filled_shells": {"Ba 5p": {"electrons_per_atom": 6.0, "centre_eV": -14.56, "lower_mark_eV": -14.7, "upper_mark_eV": -13.8}, "La 5d": {"electrons_per_atom": 2.0, "centre_eV": null, "lower_mark_eV": null, "upper_mark_eV": -0.2}, "La 4f": {"electrons_per_atom": 0.2, "centre_eV": -2.75, "lower_mark_eV": -4.8, "upper_mark_eV": -0.9}, "Sc 3d": {"electrons_per_atom": 1.7, "centre_eV": -3.13, "lower_mark_eV": null, "upper_mark_eV": -1.1}, "Te 5s": {"electrons_per_atom": 1.7, "centre_eV": -11.71, "lower_mark_eV": -12.3, "upper_mark_eV": -11.4}, "Te 5p": {"electrons_per_atom": 4.8, "centre_eV": -3.4, "lower_mark_eV": -4.4, "upper_mark_eV": -2.5}}, "states_at_the_fermi_level_per_eV_per_atom": 0.39, "mean_states_per_eV_per_atom_in_ranges_from_the_fermi_level": {"−1.5 to 0 eV": 0.089, "−0.3 to 0 eV": 0.32, "0 to 0.3 eV": 0.52, "0 to 1.5 eV": 2.28}, "shares_at_the_fermi_level_percent": {"La 5d": 46, "Ba 5d": 24, "Sc 3d": 12, "Te 5p": 6, "La 4f": 5, "the rest": 6}, "states_at_the_fermi_level_per_eV_per_atom_of_its_element": {"Ba 5d": 0.47, "La 5d": 0.89, "La 4f": 0.11, "Sc 3d": 0.71, "Te 5s": 0.002, "Te 5p": 0.044}}, "structure": {"cell": {"a": 9.199, "c": 23.971}, "sites": [["Ba", "9d", 0.5, 0, 0.5], ["La", "9e", 0.5, 0, 0], ["Sc", "3a", 0, 0, 0], ["Te", "6c", 0, 0, 0.2562], ["Te", "18h", 0.157, 0.843, 0.0717]], "relaxed_in": "r²SCAN+rVV10", "starting_structure": "a calculated one from the Alexandria database"}, "ground_state": {"method": "r²SCAN+rVV10", "program": "our DFT code", "energy_above_hull_meV_per_atom": 64, "magnetic_order": "none"}, "notes_on_the_results": {"notes": ["Part of La 5d lies far down, among the s bands, which pull its lower mark down to −9.3 eV, and can pull its centre too, which comes out at −3.52 eV, so neither is given as a value.", "Part of Sc 3d lies far down, among the s bands, which pull its lower mark down to −6.7 eV, so that isn't given as a value.", "Within 1.5 eV of the Fermi level the density of states, per eV and atom and averaged over about 0.1 eV, is highest (6.84) at +1.25 eV. It stays above half of that from +1.12 to +1.48 eV. Unaveraged, it is under 0.002, as in a gap or a very light band, from about −1.98 to −0.68 eV.", "The remaining notes are on the crystal's structure and ground state.", "The ground state's Fermi level lies about 0.7 eV above a gap of about 1.3 eV, with 2 electrons between them for every 15 atoms."]}, "run_times": {"this_property": ["Our DFT code, r²SCAN+rVV10 single point with density of states, 2 runs (15 atoms, 5×5×5 k-mesh, 9×9×9 k-mesh for the density of states): 41 to 52 s each on 16 vCPUs (AMD EPYC).", "Of these, the runs added for the analysis of the shells (methods run: r²SCAN+rVV10) used 11 vCPU-minutes.", "Of these, the runs added for the analysis of the Fermi level (methods run: r²SCAN+rVV10) used 14 vCPU-minutes.", "A calculation may also rest on runs that weren't added for it."]}}